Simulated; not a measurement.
{"material": "Cu(111) on AlPO₄(10−12) (berlinite structure)", "family": "metal films on oxides and halides", "design": {"metal": "Cu(111)", "substrate": "AlPO4(10-12)"}, "interface": "Cu(111) on AlPO₄(10−12) (berlinite structure)", "metal_structure": "fcc", "model": "A clean film on a clean face, at 0 K. It is strained to a common cell with at least six of its atoms to a layer, and never to a smaller one or a multiple of that, even where the two lattices match, so it usually meets the face at many different sites. The work of adhesion is the work to part them, or twice the metal's surface energy if that is less. The contact angle follows from it by the Young–Dupré equation.", "method": "r²SCAN+rVV10 with PAW, in the DFT code. The learned potential PET-MAD searched for the face's reconstruction and the film's placing, and DFT relaxed the lowest that it found, with the ceramic's lower half held and the film's outer layers rigid. There is no dipole correction. The search had left different reconstructions on the slab's top and its underside, and the film was laid on each. The first is the top's, and the second is the underside's, copied to the top. The work is counted from the more stable interface, which is the second, to the lower of the two bare slabs and of the two free films. The structures, the distances and the work before the sides relax are that interface's. The ceramic's surface energy is that of a slab with the lower of those two reconstructions on both sides, by r²SCAN+rVV10, with its own PAW datasets and a smooth cutoff centred on 540 eV. Each material's crystal, the ceramic's surface energy and the metal's were calculated once beforehand, and aren't among this design's timed runs. The crystals are from the DFT code, and a surface energy whose method isn't given above is from the DFT code.", "check_against_measurements": {"summary": "The work of adhesion was compared with published wetting, mostly read at second hand (Harding 1970, Ogino 1973, Li 1992, Gladkikh 2015, and others). Nearly all is of liquid drops, whose works were divided by 0.78, the median ratio of the liquids' measured tensions to the calculated surface energies. On 46 pairs, changes were 0.73 J/m² off, against 0.84 for predicting none, but changes of substrate alone were no better than predicting none, and Fe, Co and Ni on silica came out about 1 J/m² too low. So the least change is supported only for a change of metal. A single contact angle, fitted to all pairs, does better, at 0.60. Pairs that reacted in the laboratory were left out, though some are allowed here, such as Ti on MgO. The angle was not scored, and the height and the barrier are unchecked. Three pairs that were found later, on Y₂O₃ and BaTiO₃, were missed by 0.4 to 0.6 J/m², and leave those figures nearly as they are. Only 16 of the listed crystals were compared, so the rest are unchecked, as are films of Sb, Bi and compounds.", "properties": {"work of adhesion": {"bar": "missed, with an error in a change of 0.73 J/m² where at most 0.45 was allowed, and 73% of signs right where 80% were needed", "least_change_taken_as_resolved": "0.8 J/m²"}}, "failed": {"a work of adhesion's change between two substrates": "an error in a change of 0.68 J/m², against a bar of 0.45 and 0.60 for predicting no change"}}, "caution": "Some of these results are doubtful; see the notes after them.", "work_of_adhesion_J_per_m2": 0.63, "work_to_part_J_per_m2": 0.63, "work_to_part_before_sides_relax_J_per_m2": 1.38, "work_to_part_by_PET_MAD_J_per_m2": 0.45, "given_back_as_sides_relax_J_per_m2": {"film": 0.03, "ceramic": 0.72}, "contact_angle_degrees": 131, "metal_surface_energy_J_per_m2": 1.85, "ceramic_surface_energy_mean_of_both_faces_J_per_m2": 1.08, "first_layer_above_highest_ceramic_atom_angstrom": 1.81, "first_layer_to_nearest_ceramic_atom": {"Cu–O": {"least_angstrom": 2.08, "mean_angstrom": 2.86, "film_atoms": 12, "film_atoms_near_the_least": 3, "near_means_within_angstrom": 0.35}, "Cu–Al": {"least_angstrom": 2.57, "mean_angstrom": 3.59, "film_atoms": 12, "film_atoms_near_the_least": 2, "near_means_within_angstrom": 0.35}, "Cu–P": {"least_angstrom": 3.19, "mean_angstrom": 3.69, "film_atoms": 12, "film_atoms_near_the_least": 5, "near_means_within_angstrom": 0.35}}, "in_the_top_angstrom_of_a_cell_of_the_bare_face": "5 O, for the reconstruction under the film", "area_angstrom2": 67.5, "film_principal_strains": [0.0545, -0.0286], "angle_as_laid_between_film_shortest_in_plane_bond_and_face_shortest_repeat_degrees": 0.0, "k_mesh": [5, 2, 1], "electron_barrier_with_HSE06_edges_eV": 3.16, "ceramic_HSE06_gap_on_its_mesh_eV": 7.84, "barrier_range_over_the_middle_atoms_eV": 0.45, "barrier_definition": "The bulk's HSE06 conduction edge, lined up on the electrostatic potential at the slab's middle atoms, less the slab's r²SCAN+rVV10 Fermi level. The range is the span of those atoms' line-ups. That span is between single sites of a thin, relaxed slab, and isn't the mean's error. In 173 test designs the innermost atoms alone moved the mean by at most about 0.25 eV.", "crystals": ["AlPO₄ is indexed in P3221, with a = 4.892 Å, c = 10.889 Å, as DFT relaxed it. It started from the Crystallography Open Database's entry 9006404, which PET-MAD relaxed first."], "structure_relaxed_by_PET_MAD": {"cell_angstrom": [[-1.635, 4.611, 0.0], [-13.004, -4.611, 0.0], [0.0, 0.0, 27.955]], "elements": ["O", "O", "Al", "P", "O", "O", "O", "O", "Al", "P", "O", "O", "O", "O", "P", "Al", "O", "O", "O", "O", "Al", "P", "O", "O", "O", "O", "Al", "P", "O", "O", "O", "O", "P", "Al", "O", "O", "O", "O", "Al", "P", "O", "O", "O", "O", "Al", "P", "O", "O", "O", "O", "P", "Al", "O", "O", "Cu", "Cu", "Cu", "Cu", "Cu", "Cu", "Cu", "Cu", "Cu", "Cu", "Cu", "Cu", "Cu", "Cu", "Cu", "Cu", "Cu", "Cu", "Cu", "Cu", "Cu", "Cu", "Cu", "Cu", "Cu", "Cu", "Cu", "Cu", "Cu", "Cu", "Cu", "Cu", "Cu", "Cu", "Cu", "Cu", "Cu", "Cu", "Cu", "Cu", "Cu", "Cu", "Cu", "Cu", "Cu", "Cu", "Cu", "Cu"], "positions_angstrom": [[-1.717, 0.103, 5.5], [-8.666, -0.375, 5.698], [-10.153, 0.272, 6.578], [-2.865, 0.334, 6.524], [-6.642, 1.108, 6.206], [-12.234, -3.357, 6.301], [-3.799, -0.872, 6.6], [-11.198, -1.119, 6.672], [-0.454, 0.154, 6.848], [-7.737, 0.216, 6.794], [-3.781, 1.554, 6.367], [-9.745, -3.112, 6.532], [-1.946, 0.547, 7.758], [-8.841, 1.001, 7.563], [-11.101, -2.605, 7.008], [-5.375, 2.04, 6.966], [-7.082, -0.817, 7.722], [-1.296, 3.596, 7.93], [-11.295, -2.778, 8.524], [-5.792, 1.951, 8.684], [-7.218, -1.161, 9.461], [-1.533, 3.453, 9.464], [-3.398, -0.469, 9.555], [-10.554, -0.31, 9.564], [-2.412, 2.233, 9.752], [-8.168, -2.576, 9.836], [-11.553, -1.703, 9.888], [-5.867, 2.903, 9.888], [-0.629, 0.097, 9.94], [-8.131, 0.198, 10.114], [-13.195, -1.266, 10.174], [-5.647, -1.243, 10.149], [-9.577, 0.611, 10.313], [-2.252, 0.603, 10.286], [-5.358, 2.127, 11.119], [-11.051, -2.534, 11.353], [-9.889, 0.552, 11.848], [-2.572, 0.645, 12.047], [-5.655, 1.903, 12.813], [-11.358, -2.552, 12.853], [-1.84, 2.751, 13.226], [-7.362, -1.47, 12.022], [-12.156, -3.792, 13.248], [-6.642, 0.518, 13.389], [-8.39, -2.658, 12.882], [-2.644, 1.448, 13.348], [-12.103, -1.296, 13.281], [-5.067, -1.368, 13.271], [-9.973, -2.54, 13.564], [-4.129, 1.84, 13.635], [-6.545, -0.998, 13.239], [-13.655, -0.792, 13.986], [-2.168, 0.613, 14.546], [-7.358, -1.89, 14.268], [-3.091, -0.349, 16.248], [-3.958, 1.956, 16.33], [-5.671, 0.023, 16.409], [-7.432, -1.948, 16.317], [-6.485, 2.322, 16.403], [-8.234, 0.366, 16.432], [-10.018, -1.596, 16.359], [-11.721, -3.542, 16.317], [-10.818, 0.699, 16.38], [-12.562, -1.208, 16.317], [-1.254, 1.499, 16.215], [-2.012, 3.801, 16.355], [-1.695, 0.061, 18.321], [-2.514, 2.361, 18.326], [-4.263, 0.482, 18.356], [-6.082, -1.445, 18.374], [-5.078, 2.81, 18.344], [-6.863, 0.873, 18.399], [-8.638, -1.082, 18.369], [-10.402, -3.011, 18.367], [-9.456, 1.244, 18.374], [-11.216, -0.716, 18.373], [-12.982, -2.646, 18.318], [-13.763, -0.32, 18.404], [-0.354, 0.562, 20.399], [-1.171, 2.867, 20.399], [-2.929, 0.946, 20.399], [-4.688, -0.975, 20.399], [-3.747, 3.252, 20.399], [-5.505, 1.331, 20.399], [-7.264, -0.59, 20.399], [-9.022, -2.512, 20.399], [-8.081, 1.715, 20.399], [-9.84, -0.206, 20.399], [-11.598, -2.127, 20.399], [-12.416, 0.178, 20.399], [-3.243, -0.462, 22.455], [-4.06, 1.843, 22.455], [-5.819, -0.078, 22.455], [-7.578, -1.999, 22.455], [-6.636, 2.227, 22.455], [-8.395, 0.306, 22.455], [-10.154, -1.615, 22.455], [-11.912, -3.536, 22.455], [-10.971, 0.69, 22.455], [-12.73, -1.231, 22.455], [-1.484, 1.459, 22.455], [-2.302, 3.764, 22.455]]}, "structure_relaxed_by_DFT": {"cell_angstrom": [[-1.635, 4.611, 0.0], [-13.004, -4.611, 0.0], [0.0, 0.0, 27.955]], "elements": ["O", "O", "Al", "P", "O", "O", "O", "O", "Al", "P", "O", "O", "O", "O", "P", "Al", "O", "O", "O", "O", "Al", "P", "O", "O", "O", "O", "Al", "P", "O", "O", "O", "O", "P", "Al", "O", "O", "O", "O", "Al", "P", "O", "O", "O", "O", "Al", "P", "O", "O", "O", "O", "P", "Al", "O", "O", "Cu", "Cu", "Cu", "Cu", "Cu", "Cu", "Cu", "Cu", "Cu", "Cu", "Cu", "Cu", "Cu", "Cu", "Cu", "Cu", "Cu", "Cu", "Cu", "Cu", "Cu", "Cu", "Cu", "Cu", "Cu", "Cu", "Cu", "Cu", "Cu", "Cu", "Cu", "Cu", "Cu", "Cu", "Cu", "Cu", "Cu", "Cu", "Cu", "Cu", "Cu", "Cu", "Cu", "Cu", "Cu", "Cu", "Cu", "Cu"], "positions_angstrom": [[-1.717, 0.103, 5.5], [-8.666, -0.375, 5.698], [-10.153, 0.272, 6.578], [-2.865, 0.334, 6.524], [-6.642, 1.108, 6.206], [-12.234, -3.357, 6.301], [-3.799, -0.872, 6.6], [-11.198, -1.119, 6.672], [-0.454, 0.154, 6.848], [-7.737, 0.216, 6.794], [-3.781, 1.554, 6.367], [-9.745, -3.112, 6.532], [-1.946, 0.547, 7.758], [-8.841, 1.001, 7.563], [-11.101, -2.605, 7.008], [-5.375, 2.04, 6.966], [-7.082, -0.817, 7.722], [-1.296, 3.596, 7.93], [-11.295, -2.778, 8.524], [-5.792, 1.951, 8.684], [-7.218, -1.161, 9.461], [-1.533, 3.453, 9.464], [-3.398, -0.469, 9.555], [-10.554, -0.31, 9.564], [-2.412, 2.233, 9.752], [-8.168, -2.576, 9.836], [-11.553, -1.703, 9.888], [-5.867, 2.903, 9.888], [-0.629, 0.097, 9.94], [-8.132, 0.202, 10.088], [-13.193, -1.262, 10.159], [-5.645, -1.232, 10.125], [-9.575, 0.611, 10.321], [-2.254, 0.602, 10.304], [-5.366, 2.123, 11.11], [-11.06, -2.572, 11.317], [-9.871, 0.549, 11.849], [-2.56, 0.629, 12.04], [-5.656, 1.925, 12.819], [-11.355, -2.576, 12.825], [-1.822, 2.75, 13.178], [-7.365, -1.472, 11.994], [-12.136, -3.82, 13.229], [-6.657, 0.537, 13.334], [-8.364, -2.666, 12.904], [-2.633, 1.456, 13.334], [-12.109, -1.32, 13.226], [-5.066, -1.332, 13.216], [-9.966, -2.542, 13.52], [-4.115, 1.858, 13.588], [-6.547, -0.98, 13.204], [-13.641, -0.815, 13.993], [-2.165, 0.624, 14.526], [-7.338, -1.865, 14.244], [-3.101, -0.358, 16.248], [-3.942, 1.96, 16.346], [-5.652, 0.035, 16.403], [-7.412, -1.922, 16.326], [-6.468, 2.33, 16.391], [-8.23, 0.385, 16.403], [-10.01, -1.57, 16.355], [-11.714, -3.516, 16.309], [-10.806, 0.725, 16.368], [-12.558, -1.188, 16.295], [-1.264, 1.513, 16.21], [-2.003, 3.816, 16.333], [-1.69, 0.074, 18.291], [-2.508, 2.376, 18.317], [-4.26, 0.489, 18.351], [-6.07, -1.44, 18.361], [-5.084, 2.813, 18.341], [-6.866, 0.875, 18.378], [-8.631, -1.071, 18.352], [-10.395, -3.0, 18.35], [-9.451, 1.25, 18.357], [-11.221, -0.702, 18.355], [-12.978, -2.635, 18.305], [-13.76, -0.308, 18.392], [-0.354, 0.565, 20.371], [-1.172, 2.87, 20.371], [-2.93, 0.949, 20.371], [-4.689, -0.972, 20.371], [-3.748, 3.254, 20.371], [-5.506, 1.334, 20.371], [-7.265, -0.588, 20.371], [-9.023, -2.509, 20.371], [-8.082, 1.718, 20.371], [-9.841, -0.203, 20.371], [-11.599, -2.124, 20.371], [-12.417, 0.181, 20.371], [-3.244, -0.46, 22.427], [-4.061, 1.846, 22.427], [-5.82, -0.075, 22.427], [-7.579, -1.996, 22.427], [-6.637, 2.23, 22.427], [-8.396, 0.309, 22.427], [-10.154, -1.612, 22.427], [-11.913, -3.533, 22.427], [-10.972, 0.693, 22.427], [-12.73, -1.228, 22.427], [-1.485, 1.462, 22.427], [-2.303, 3.767, 22.427]]}, "notes_on_the_results": {"warnings": ["The ceramic's top, from which the height is taken, is at its highest O, and 0.23 Å above the bare face's. Of the atoms in its outer 1 Å, 1 of 5 O has risen by 0.43 Å, 1 of 1 Al has risen by 0.76 Å and 1 of 1 P has risen by 0.35 Å. The rest have kept their heights within 0.1 Å.", "The face's reconstructions come from short searches, so the film or the bare face may prefer yet another."]}, "run_times": ["search of a film's placings with PET-MAD (102 atoms): 109 s on 16 vCPUs (AMD EPYC).", "r²SCAN+rVV10 relaxation of a slab, 5 runs (48 to 102 atoms): 26 to 242 s each on 16 vCPUs (AMD EPYC, Intel Xeon).", "r²SCAN+rVV10 single point of a bare slab, 2 runs (54 atoms): 13 to 61 s each on 16 vCPUs (AMD EPYC, Intel Xeon).", "r²SCAN+rVV10 single point of a bare film in the DFT code, 2 runs (48 atoms): 32 to 89 s each on 16 vCPUs (AMD EPYC, Intel Xeon).", "r²SCAN+rVV10 single point of a joined cell, 2 runs (102 atoms): 52 to 89 s each on 16 vCPUs (AMD EPYC, Intel Xeon).", "r²SCAN+rVV10 single point of a crystal (18 atoms): 4 s on 16 vCPUs (AMD EPYC).", "HSE06 single point of a crystal (18 atoms): 16 s on 16 vCPUs (Intel Xeon).", "search of a film's placings with PET-MAD (102 atoms): 88 s on 16 vCPUs (Intel Xeon).", "r²SCAN+rVV10 relaxation of a joined cell (102 atoms): 398 s on 16 vCPUs (AMD EPYC).", "r²SCAN+rVV10 relaxation of a bare slab, 3 runs (54 atoms): 35 to 324 s each on 16 vCPUs (AMD EPYC, Intel Xeon).", "r²SCAN+rVV10 relaxation of a bare film in the DFT code, 2 runs (48 atoms): 83 to 95 s each on 16 vCPUs (AMD EPYC, Intel Xeon)."]}